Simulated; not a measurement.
{"step": "cyclo[CH(SiCl2)CHCHCHCH]* → (Cp)* + SiCl2*", "abbreviations": {"Cp": "cyclopentadienyl, C5H5"}, "face": "HfSi(210)", "about": "Part of a network of reactions for the thermal atomic layer deposition of HfSi on itself. The slab was cut from the crystal at rev-vdW-DF2's lattice (a = 6.878, b = 3.778, c = 5.234 Å), and is 6.0 Å thick, with its lowest 42% of atoms held and Si outermost. In rev-vdW-DF2 it had the lowest surface energy of 39 endings of 9 low-index faces that aren't polar, each in its smallest cell, at chemical potentials midway between those of the film's equilibria with its two neighbouring solids. In rev-vdW-DF2's tests of this slab with Cl, CO and an adatom, a finer k-mesh than the energies' moved an energy of adsorption by up to 0.004 eV (0.2%), a wider cell (where the site was the same) by 0.009 eV (0.5%), and more held layers by 0.07 eV (4.1%), where the percentages are of those energies' mean size.", "method": "Plane-wave PAW DFT in our DFT code. rev-vdW-DF2 made the structures and vibrations, from starts that learned potentials proposed, and r²SCAN+rVV10, optB88-vdW and RPBE are single points on those structures. optB88-vdW is close kin to rev-vdW-DF2, so their agreement shows little, and RPBE has no dispersion, so it binds large fragments too weakly. A star marks what is adsorbed. Each fragment is alone in its cell on a clean face, where a film that grows is crowded and rough. Energies are electronic, with no zero-point energy unless they say so. The slab is Hf24Si24, with its lowest 20 atoms held, in a cell of 1.07 nm² by 22.5 Å, with a dipole correction. Its k-mesh is 2×2 shifted for structures and 3×3 for energies, which are extrapolated from a Gaussian smearing of 0.2 eV. Each energy had a search for lower electronic states. rev-vdW-DF2's also tested for a magnet, and the other methods have spin only where it found one. Wavenumbers are with the slab held still, so by the reduced mass the stretch of a bond to one of its atoms is too low, by up to about half where that atom is much the lighter. Reactants and products are each at their lowest found, and apart, from runs that aren't among those timed here. Atoms count as bonded within 1.22 times the sum of their covalent radii plus 0.1 Å, and hollows of different stacking aren't told apart.", "search": "The learned potential PET-MAD began 18 scans and 40 guesses with the bonds half made, and refined the lowest, which it also tried at 24 other places. Another learned potential climbed from 32 copies of the lowest tops. DFT tried 4 of the lowest paths, and a lower one may exist. Moves between sites and conformers are taken to be faster than the step. One calculator jumped between all these structures, which is the likely cause of any warning on its trajectory's energy.", "known_errors": ["Against 15 barriers of small molecules on Ru, Rh, Ir and NiAl, derived from measurements (three are those of functionals that match molecular beams, one of them RPBE), the mean absolute error was 0.41 eV (46% of the mean size) in rev-vdW-DF2, 0.50 (55%) in r²SCAN+rVV10, 0.35 (39%) in optB88-vdW and 0.16 (18%) in RPBE. On average rev-vdW-DF2 put the 7 from the gas 0.56 eV (77%) too low, the 5 splittings on the surface 0.29 eV (31%) too low and the 3 recombinations 0.28 eV (22%) too high. In rev-vdW-DF2, 29 differences between them of over 0.2 eV (0.87 on average) were 58% off, and 86% had the right sign. So rev-vdW-DF2 missed our pass mark (0.2 eV and 25%, with differences under 50% off and 85% right in sign). RPBE met it. Trends between faces are barely tested. No measured case had a halogen, a precursor or a large ligand, or was on Mo or a silicide.", "A random 162 steps were searched again on PET-MAD alone, about three times as hard and from another seed. In rev-vdW-DF2 its top was over 0.1 eV lower (about 14% of a typical barrier) in 24, and that much higher in 11. Only 10 of the lower ones were converged saddles that lead to the products, and those were at most 0.5 eV lower.", "As a test of the program alone, VASP made r²SCAN+rVV10 single points on the same structures for 1099 steps of smaller fragments without spin. Its barriers differed from our DFT code's by a mean 0.004 eV (0.6% of their mean size), and by at most 0.03."], "outcome": "The top is a saddle that was converged on DFT's forces, with a negative curvature along its mode. DFT relaxations from its two sides gave the structures before and after it. Those could stop at 0.05 eV/Å, so either may be a shelf and no true minimum.", "top_above_the_reactants_eV": {"rev-vdW-DF2": 0.47, "r²SCAN+rVV10": 0.59, "optB88-vdW": 0.47, "RPBE": 0.47, "range": "0.12 eV, 24% of their mean size (0.12 eV without RPBE)"}, "reaction_energy_eV": {"rev-vdW-DF2": -0.42, "r²SCAN+rVV10": -0.35, "optB88-vdW": -0.37, "RPBE": -0.38, "range": "0.07 eV, 18% of their mean size (0.07 eV without RPBE)", "signs": "agree"}, "rates": {"about": "By transition-state theory, at kT/h over the highest in free energy of the top and the two sides, with no tunnelling, diffusion or count of equivalent paths. Where two fragments meet, a constant is per site, and is to be multiplied by both coverages. The adsorbate's atoms vibrate harmonically on a rigid slab, with imaginary modes and those under 50 cm⁻¹ raised to that, which understates the entropy of what is loosely bound.", "°C": [200, 300, 400], "forward": {"rev-vdW-DF2_zero_point_change_to_the_top_eV": -0.03, "rev-vdW-DF2_prefactor_over_the_top_at_300_°C_per_s": "1.1e+13", "log10_rate_constant_per_s": {"rev-vdW-DF2": [8.3, 9.2, 9.8], "r²SCAN+rVV10": [7.1, 8.1, 8.9], "optB88-vdW": [8.3, 9.2, 9.8], "RPBE": [8.3, 9.2, 9.8], "range": [1.2, 1.1, 0.9], "range_without_RPBE": [1.2, 1.1, 0.9]}}, "backward": {"rev-vdW-DF2_zero_point_change_to_the_top_eV": -0.07, "rev-vdW-DF2_prefactor_over_the_top_at_300_°C_per_s": "1.1e+13", "log10_rate_constant_per_s": {"rev-vdW-DF2": [4.2, 5.8, 6.9], "r²SCAN+rVV10": [3.7, 5.4, 6.6], "optB88-vdW": [4.8, 6.3, 7.3], "RPBE": [4.6, 6.1, 7.2], "range": [1.1, 0.9, 0.7], "range_without_RPBE": [1.1, 0.9, 0.7]}}}, "in_rev-vdW-DF2": {"apart": {"cyclo[CH(SiCl2)CHCHCHCH]*": "Cl to 1 Hf (×2); Si to 1 Hf; C to 1 Hf", "(Cp)*": "C to 1 Hf (×5)", "SiCl2*": "Cl to 1 Hf (×2); Si to 3 Hf and 1 Si"}, "along_the_path": {"before": {"eV_against_the_top_on_the_structures_mesh": -0.47, "parting_Si2–C4_Å": 1.99, "bonded": "Cl to 1 Hf (×2); Si to 1 Hf; C to 1 Hf"}, "top": {"eV_against_the_top_on_the_structures_mesh": 0.0, "parting_Si2–C4_Å": 2.96, "bonded": "Cl to 1 Hf (×2); Si to 3 Hf and 1 Si; C to 1 Hf (×2)"}, "after": {"eV_against_the_top_on_the_structures_mesh": -0.88, "parting_Si2–C4_Å": 3.56, "bonded": "Cl to 1 Hf (×2); Si to 3 Hf and 1 Si; C to 1 Hf (×5)"}}, "at_the_top": {"bonds_to_the_slab_Å": {"Cl1–Hf(s)": [2.7], "Si2–Hf(s)": [2.54, 3.28, 3.34], "Si2–Si(s)": [2.93], "Cl3–Hf(s)": [2.69], "C8–Hf(s)": [2.65], "C10–Hf(s)": [2.45]}, "own_bonds_Å": {"Cl1–Si2": 2.28, "Si2–Cl3": 2.27, "C4–C6": 1.41, "C6–C8": 1.41, "C8–C10": 1.44, "C4–C12": 1.41, "C10–C12": 1.43}, "bader_charge_e": -1.12, "bader_charges_e": {"Cl1": -0.71, "Si2": 0.77, "Cl3": -0.7, "C4": -0.08, "C6": -0.04, "C8": -0.19, "C10": -0.26, "C12": -0.06}, "work_function_eV": {"clean": 4.4, "with_it": 4.59}, "d_band_centre_of_the_bonded_atoms_when_clean_eV": 1.39, "largest_move_of_a_slab_atom_Å": 0.33, "wavenumbers_cm-1": "46i 48 67 76 80 107 125 133 137 144 161 197 249 285 370 569 587 658 710 737 807 810 822 864 982 996 1038 1042 1108 1231 1319 1330 1402 1417 3083 3099 3107 3120 3130", "structure_Å": "Cl1 0.00 0.00 2.24; Si2 1.93 -0.93 1.45; Cl3 1.70 -3.03 2.27; C4 4.23 -0.54 3.27; H5 3.36 -0.88 3.83; C6 4.52 0.80 2.90; H7 3.87 1.66 3.05; C8 5.81 0.84 2.33; H9 6.38 1.75 2.16; C10 6.33 -0.50 2.31; H11 7.38 -0.77 2.24; C12 5.32 -1.34 2.87; H13 5.41 -2.42 3.02; Hf(s) -0.27 0.91 -0.28; Si(s) 0.26 -1.65 -0.84; Hf(s) 2.73 -0.42 -0.90; Hf(s) 2.07 -3.69 -0.30; Hf(s) 6.00 -0.20 -0.10"}}, "run_times": ["a search for a fragment's poses with the learned potential PET-MAD (61 atoms): 522 s on 16 vCPUs (AMD EPYC).", "a search for a step's saddles with the learned potential PET-MAD (61 atoms): 865 s on 16 vCPUs (Intel Xeon).", "rev-vdW-DF2 search for a saddle and its ends in our DFT code, with the learned potential PET-MAD choosing the steps, 2 runs (61 atoms): 814 to 842 s each on 16 vCPUs (AMD EPYC, Intel Xeon).", "rev-vdW-DF2 relaxation of a slab in our DFT code (48 atoms): 69 s on 16 vCPUs (Intel Xeon).", "rev-vdW-DF2 single point on a slab in our DFT code, with a search for lower electronic states, 3 runs (48 to 61 atoms): 25 to 248 s each on 16 vCPUs (AMD EPYC, Intel Xeon).", "r²SCAN+rVV10 single point on a slab in our DFT code, with a search for lower electronic states, 2 runs (48 to 61 atoms): 90 to 110 s each on 16 vCPUs (AMD EPYC).", "optB88-vdW single point on a slab in our DFT code, with a search for lower electronic states, 2 runs (48 to 61 atoms): 50 to 70 s each on 16 vCPUs (AMD EPYC, Intel Xeon).", "RPBE single point on a slab in our DFT code, with a search for lower electronic states, 2 runs (48 to 61 atoms): 24 to 27 s each on 16 vCPUs (AMD EPYC, Intel Xeon).", "searches for saddles and their ends with a learned potential, and not DFT (61 atoms): 24 s on one shared H100.", "rev-vdW-DF2 force constants of an adsorbate by finite differences in our DFT code, 3 runs (61 atoms): 448 to 1,763 s each on 16 vCPUs (AMD EPYC, Intel Xeon)."]}